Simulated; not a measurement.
{"title": "Dissociative adsorption, on bare rutile TiO₂(110): HfCl₄ dissociates at its bond to Cl", "sort": "dissociative adsorption", "process": "Steps of this sort occur in chemical vapour and atomic layer deposition. These molecules and this surface are one of many combinations that were calculated for comparison, and need not be a working process.", "equation": "HfCl₄ → HfCl₃* + Cl*", "notation": "A star marks what is bound to the surface.", "surface": "bare rutile TiO₂(110)", "molecules": ["HfCl₄, hafnium tetrachloride"], "series": [{"series": "on several surfaces: HfCl₄ dissociates at its bond to Cl", "what_changes": "the surface", "here": "bare rutile TiO₂(110)"}, {"series": "on bare rutile TiO₂(110): MCl₄ dissociates at its bond to Cl", "what_changes": "the central atom M", "here": "Hf"}, {"series": "on bare rutile TiO₂(110): HfL₄ dissociates at its bond to L", "what_changes": "the ligand L", "here": "Cl"}], "method": {"slab": "The slab was cut from the bulk crystal, with 3 trilayers, of which the lowest is held. Its back has split water, which stands in for the crystal below. The cell has r²SCAN+rVV10's own lattice constants. Binding on this face swings with the number of layers. On the bare slab, split water is bound about 0.1 eV (8%) more strongly than the mean for six and seven layers, and NH₃ within 2% of it. The slab's highest filled level lies in its lower half, about 0.3 eV inside the upper half's gap. For this record DFT relaxed all but the 54 held atoms of the slab's 126 (Ti₃₆H₁₂O₇₈), in a periodic cell of 10.97 by 10.97 Å at 72° (1.15 nm²) that is 30 Å high.", "dft": "Plane-wave PAW DFT in our DFT code, with a cutoff of 540 eV (around which the plane waves fade out), a 2×2 mesh of k-points shifted from Γ by 0.5 and 0.5 of a step, Gaussian smearing of 0.01 eV and a dipole correction. Each gas is one molecule in a box, at the same cutoff. Structures were converged on r²SCAN+rVV10's own forces, to 0.03 eV/Å unless a doubt says otherwise, by our optimiser, in which a learned potential only chooses the next point. Each energy is then a single point with a search for lower electronic states, magnetic ones included. The values in HSE06-D3(BJ), rev-vdW-DF2, RPBE and ωB97M-V are such single points on r²SCAN+rVV10's structures, and not those methods' own minima or saddles. RPBE has no dispersion term, so can put a state that dispersion binds, as it does a large adsorbed molecule, far too high. The values on a finer k-mesh are single points on the same structures. VASP 6.6.1 repeated r²SCAN+rVV10's single points, with its own PAW datasets and a cutoff of 600 eV.", "search": "Paths were searched with the potential PET-MAD (PET-MAD-S 1.6, learned from r²SCAN without spin), with D3(BJ) added. From 4 choices of reacting atoms it relaxed 224 poses with the bonds half made, tried to climb from 34 of them to saddles, and drove the bonds from 20 other starts, and found 20 paths, repeats included. The choices were of these sorts: with the molecule's Hf brought to an O atom bonded to two Ti, and its Cl to a Ti atom bonded to five O; with the molecule's Hf brought to an O atom bonded to three Ti, and its Cl to a Ti atom bonded to five O, across the bond between those. A second learned potential made 139 further searches for saddles and relaxed 200 poses of the adsorbed gas. The path that is given began as the second potential's proposal. 4 of the lowest paths were then tried in DFT. The record gives one that runs downhill from the gas if there is one, and otherwise the lowest, preferring those without side reactions. Each saddle has a negative curvature in DFT, and was followed down on both sides. A lower path, or another reaction altogether, may exist. Any barrier between the gas and the path's start wasn't searched for in DFT.", "zero_point_terms": "They are harmonic, from the vibrations of 14 atoms at and around the reacting bonds, with all the others held. Each is for r²SCAN+rVV10's own states, and needn't suit a method whose value is between others.", "warnings": "The optimiser's points go through the program's interface for dynamics, which can warn of a trajectory's energy whenever the search jumps to an unrelated structure. A real change of electronic state at a given structure shows against its single point, and is then listed as a doubt."}, "known_errors": ["This sort of step missed our check against measurements. Against 2 measured activation energies of water's and methanol's sticking on Si(001), with zero-point terms added, r²SCAN+rVV10 was off by 0.45 eV on average (123% of their mean size), and too low in each. On the same structures the error was 0.27 eV (74%) in HSE06-D3(BJ), 0.33 eV (92%) in rev-vdW-DF2, 0.15 eV (40%) in RPBE. An apparent activation energy of sticking is only a rough measure of the saddle's energy from the gas. No precursor was checked.", "In 97 random steps of this kind, searched with one potential, a second search with twice the tries found a path more than 0.1 eV lower, or one with no barrier, in 16, where barriers averaged 0.9 eV. Three slower ones hadn't ended, and neither search can find a mechanism that wasn't among its routes.", "On our structures, mostly of non-metals, VASP's single points repeated 133 of r²SCAN+rVV10's barriers to 0.008 eV on average (1% of their mean size), and 159 reaction energies to 0.012 eV (1%). A finer k-mesh moved such values by under 0.01 eV on average (under 1%), and by 0.17 eV at most.", "Energies are electronic ones, extrapolated to no smearing, with no zero-point, thermal or entropy terms and no spin–orbit coupling. They hold for this slab and coverage, and the slab's size wasn't varied for this case."], "reacting_bonds": {"site_and_mechanism": "with the molecule's Hf brought to an O atom bonded to two Ti, and its Cl to a Ti atom bonded to five O", "bonds_to_form": ["Hf127–O121", "Cl129–Ti100"], "bonds_to_break": ["Hf127–Cl129"]}, "outcome": "One saddle was found on the path.", "values": [{"quantity": "barrier"}, {"quantity": "saddle's energy from the gas", "definition": "The energy of the saddle less that of the reactants apart. It's negative where the saddle lies below the gas's level.", "eV": {"r²SCAN+rVV10": -1.84, "HSE06-D3(BJ)": -2.16, "rev-vdW-DF2": -1.54, "RPBE": -0.21, "ωB97M-V": -1.96, "r²SCAN+rVV10 on a finer k-mesh": -1.84, "r²SCAN+rVV10 in VASP": -1.84}, "agreement": "The slab's 4 methods with dispersion agree on the sign, and span 0.62 eV, or 34% of r²SCAN+rVV10's value. RPBE, without dispersion, has the same sign as r²SCAN+rVV10.", "zero_point_term_to_add_eV": {"r²SCAN+rVV10": 0.01}}, {"quantity": "reverse barrier"}, {"quantity": "largest rise"}, {"quantity": "adsorption energy", "definition": "The energy of the adsorbed complex less that of the reactants apart. It's negative where the gas binds, before it reacts. Only places near the reacting sites were searched.", "eV": {"r²SCAN+rVV10": -2.22, "HSE06-D3(BJ)": -2.52, "rev-vdW-DF2": -1.8, "RPBE": 0.05, "ωB97M-V": -2.35, "r²SCAN+rVV10 on a finer k-mesh": -2.22, "r²SCAN+rVV10 in VASP": -2.24}, "agreement": "The slab's 4 methods with dispersion agree on the sign, and span 0.72 eV, or 32% of r²SCAN+rVV10's value. RPBE, without dispersion, has the opposite sign to r²SCAN+rVV10.", "zero_point_term_to_add_eV": {"r²SCAN+rVV10": 0.04}}, {"quantity": "reaction energy", "definition": "The energy of the path's end less that of the reactants apart. It's negative where the step releases energy. The product is the minimum in which this path ends, and may not be the lowest.", "eV": {"r²SCAN+rVV10": -1.85, "HSE06-D3(BJ)": -2.18, "rev-vdW-DF2": -1.56, "RPBE": -0.22, "ωB97M-V": -1.97, "r²SCAN+rVV10 on a finer k-mesh": -1.85, "r²SCAN+rVV10 in VASP": -1.85}, "agreement": "The slab's 4 methods with dispersion agree on the sign, and span 0.62 eV, or 34% of r²SCAN+rVV10's value. RPBE, without dispersion, has the same sign as r²SCAN+rVV10.", "zero_point_term_to_add_eV": {"r²SCAN+rVV10": 0.01}}, {"quantity": "reaction energy to the lowest product found", "definition": "The same equation's energy, to the lowest product of a separate search over sites and conformers, which a learned potential proposed and DFT relaxed. No path to that product was calculated. This case's series take this value. Its route or site, before it relaxed: with the molecule's Hf brought to an O atom bonded to two Ti, and its Cl to a Ti atom bonded to five O.", "eV": {"r²SCAN+rVV10": -3.15, "HSE06-D3(BJ)": -3.48, "rev-vdW-DF2": -2.68, "RPBE": -0.72, "ωB97M-V": -3.31, "r²SCAN+rVV10 on a finer k-mesh": -3.15, "r²SCAN+rVV10 in VASP": -3.18}, "agreement": "The slab's 4 methods with dispersion agree on the sign, and span 0.80 eV, or 25% of r²SCAN+rVV10's value. RPBE, without dispersion, has the same sign as r²SCAN+rVV10."}], "notes": ["In the potential, 13 of the 20 paths that were found reached the product with no saddle."], "states": {"about": "All of these are r²SCAN+rVV10's, unless a key names another method. An atom's number is its place in the cell, and a bonded neighbour is any atom within about 1.3 times the sum of the covalent radii, which at a saddle can be a mere contact. Energies count from the surface before the step, with any arriving gas far away. An imaginary wavenumber is from DFT's curvature along a direction that the optimiser's model gave, so its size is a lower limit. A slab's gap and edges are those of the whole thin slab at its k-points, surface states and underside included, so they aren't the material's own. Those points omit Γ, so they can overstate even the slab's gap, and serve only to compare states. Where a molecule has no bound empty level, its LUMO is a state of its box. The dipole is the whole cell's, and is positive where its positive end is on top.", "in_order": [{"state": "the surface before the step", "is": "a minimum", "bonded_neighbours_Å": {"Ti100": "O88 1.80, O112 1.94, O115 1.94, O111 1.94, O120 1.94", "O121": "Ti108 1.82, Ti103 1.82"}, "bader_charges_e": {"Ti100": 2.33, "O121": -1.04}, "gap_eV": {"r²SCAN+rVV10": 2.38, "HSE06-D3(BJ)": 3.51}, "band_edges_from_the_vacuum_eV": {"r²SCAN+rVV10": {"highest_filled": -7.6, "lowest_empty": -5.22}, "HSE06-D3(BJ)": {"highest_filled": -8.33, "lowest_empty": -4.82}}, "dipole_e_Å": -0.52}, {"state": "the arriving gas", "is": "a molecule of HfCl₄", "lengths_Å": {"Hf127–Cl129": 2.3}, "bonded_neighbours_Å": {"Hf127": "Cl129 2.30, Cl128 2.30, Cl130 2.30, Cl131 2.30", "Cl129": "Hf127 2.30"}, "bader_charges_e": {"Hf127": 2.39, "Cl129": -0.6}, "homo_lumo_gap_eV": {"r²SCAN+rVV10": 5.88, "HSE06-D3(BJ)": 6.82}}, {"state": "the adsorbed complex", "is": "a minimum off the path, the lowest that was found with the gas whole, which may lie at another site", "energy_eV": -2.22, "lengths_Å": {"Hf127–Cl129": 2.65, "Hf127–O123": 2.08, "Hf127–O122": 2.08}, "bonded_neighbours_Å": {"O122": "Ti103 1.91, Ti104 2.02, Hf127 2.08", "O123": "Ti105 1.91, Ti104 2.02, Hf127 2.08", "Hf127": "O123 2.08, O122 2.08, Cl131 2.35, Cl128 2.39, Cl129 2.65, Cl130 2.66", "Cl129": "Ti98 2.43, Hf127 2.65"}, "bader_charges_e": {"O122": -1.22, "O123": -1.22, "Hf127": 2.56, "Cl129": -0.62, "sum over the atoms from the gas": 0.05}, "gap_eV": {"r²SCAN+rVV10": 1.58, "HSE06-D3(BJ)": 2.56}, "dipole_e_Å": -1.26, "other_bonds_since_the_reactants": "Ti98–Cl129, Ti99–Cl130, O122–Hf127 and O123–Hf127 formed"}, {"state": "the path's start", "is": "a minimum", "energy_eV": -1.91, "lengths_Å": {"Hf127–O121": 2.0, "Cl129–Ti100": 2.45, "Hf127–Cl129": 2.72}, "bonded_neighbours_Å": {"Ti100": "O115 1.93, O120 1.93, O112 1.95, O111 1.96, O88 2.01, Cl129 2.45", "O121": "Ti108 1.97, Ti103 1.97, Hf127 2.00", "Hf127": "O121 2.00, Cl130 2.31, Cl131 2.31, Cl128 2.39, Cl129 2.72", "Cl129": "Ti100 2.45, Hf127 2.72"}, "bader_charges_e": {"Ti100": 2.35, "O121": -1.26, "Hf127": 2.49, "Cl129": -0.65, "sum over the atoms from the gas": -0.01}, "gap_eV": {"r²SCAN+rVV10": 2.41, "HSE06-D3(BJ)": 3.44}, "dipole_e_Å": -1.05}, {"state": "the saddle", "is": "a saddle", "energy_eV": -1.84, "lengths_Å": {"Hf127–O121": 1.93, "Cl129–Ti100": 2.28, "Hf127–Cl129": 3.37}, "angles_deg": {"Cl129–Hf127–O121": 68, "Hf127–Cl129–Ti100": 108}, "imaginary_wavenumber_per_cm": 24, "bonded_neighbours_Å": {"Ti100": "O112 1.94, O111 1.94, O115 1.95, O120 1.95, O88 2.21, Cl129 2.28", "O121": "Hf127 1.93, Ti108 2.03, Ti103 2.03", "Hf127": "O121 1.93, Cl131 2.31, Cl130 2.31, Cl128 2.37", "Cl129": "Ti100 2.28"}, "bader_charges_e": {"Ti100": 2.32, "O121": -1.27, "Hf127": 2.48, "Cl129": -0.58, "sum over the atoms from the gas": 0.06}, "gap_eV": {"r²SCAN+rVV10": 2.41, "HSE06-D3(BJ)": 3.57}, "dipole_e_Å": -0.78}, {"state": "the path's end", "is": "a minimum", "energy_eV": -1.85, "lengths_Å": {"Hf127–O121": 1.92, "Cl129–Ti100": 2.25, "Hf127–Cl129": 3.79}, "bonded_neighbours_Å": {"Ti100": "O112 1.94, O111 1.94, O115 1.96, O120 1.96, O88 2.25, Cl129 2.25", "O121": "Hf127 1.92, Ti108 2.06, Ti103 2.06", "Hf127": "O121 1.92, Cl130 2.30, Cl131 2.30, Cl128 2.37", "Cl129": "Ti100 2.25"}, "bader_charges_e": {"Ti100": 2.31, "O121": -1.27, "Hf127": 2.47, "Cl129": -0.56, "sum over the atoms from the gas": 0.09}, "gap_eV": {"r²SCAN+rVV10": 2.41, "HSE06-D3(BJ)": 3.57}, "dipole_e_Å": -0.69}]}, "structures": {"about": "Positions in Å of the reacting groups and the atoms that hold them, with the vacuum along +z. The slab is periodic in its plane, so two bonded atoms may be printed a cell apart. The minima and saddles are r²SCAN+rVV10's."}, "run_times": ["search for the step's paths with the learned potential PET-MAD and D3(BJ) (131 atoms): 5,801 s on 16 vCPUs (Intel Xeon).", "first guesses at the step's saddles with the learned potential PET-MAD and D3(BJ) (131 atoms): 623 s on 16 vCPUs (AMD EPYC).", "searches for saddles and their ends with a learned potential, and not DFT, 3 runs (131 atoms): 13 to 132 s each on one shared H100.", "relaxations with a learned potential, and not DFT, 2 runs (131 atoms): 36 to 37 s each on one shared H100.", "checks of the proposed structures with the learned potential PET-MAD and D3(BJ), 2 runs (131 atoms): 32 to 1,340 s each on 8 vCPUs (AMD EPYC, Intel Xeon).", "r²SCAN+rVV10 relaxation in our DFT code, with the learned potential PET-MAD choosing the steps, 6 runs (126 to 131 atoms): 69 to 547 s each on 16 vCPUs (AMD EPYC, Intel Xeon).", "r²SCAN+rVV10 single point in our DFT code, with a search for lower electronic states, 9 runs (126 to 131 atoms): 228 to 674 s each on 16 vCPUs (AMD EPYC, Intel Xeon).", "r²SCAN+rVV10 relaxation of a molecule in our DFT code, with the learned potential PET-MAD choosing the steps (5 atoms): 17 s on 8 vCPUs (AMD EPYC).", "r²SCAN+rVV10 single point of a molecule in our DFT code, with a search for lower electronic states, 2 runs (5 atoms): 31 to 100 s each on 8 vCPUs (AMD EPYC, Intel Xeon).", "r²SCAN+rVV10 search for saddles and their ends in our DFT code, with the learned potential PET-MAD choosing the steps (131 atoms): 10,663 s on 16 vCPUs (Intel Xeon).", "search for the lowest product with the learned potential PET-MAD and D3(BJ) (131 atoms): 587 s on 16 vCPUs (AMD EPYC).", "rev-vdW-DF2 single point in our DFT code, with a search for lower electronic states, 2 runs (126 to 131 atoms): 105 to 121 s each on 16 vCPUs (AMD EPYC).", "RPBE single point in our DFT code, with a search for lower electronic states, 2 runs (126 to 131 atoms): 221 to 281 s each on 16 vCPUs (AMD EPYC, Intel Xeon).", "HSE06-D3(BJ) single point in our DFT code, with a search for lower electronic states (131 atoms): 1,733 s on 16 vCPUs (Intel Xeon).", "a run of our DFT code that needed more memory (131 atoms): 1,642 s on 16 vCPUs (Intel Xeon).", "ωB97M-V single point in our DFT code, with a search for lower electronic states (131 atoms): 3,794 s on 32 vCPUs (Intel Xeon).", "r²SCAN+rVV10 single point in our DFT code, with a search for lower electronic states, 2 runs (126 to 131 atoms): 404 to 598 s each on 32 vCPUs (AMD EPYC, Intel Xeon).", "rev-vdW-DF2 single point of a molecule in our DFT code, with a search for lower electronic states (5 atoms): 22 s on 8 vCPUs (AMD EPYC).", "RPBE single point of a molecule in our DFT code, with a search for lower electronic states (5 atoms): 8 s on 8 vCPUs (AMD EPYC).", "HSE06-D3(BJ) single point of a molecule in our DFT code, with a search for lower electronic states (5 atoms): 24 s on 8 vCPUs (AMD EPYC).", "ωB97M-V single point of a molecule in our DFT code, with a search for lower electronic states (5 atoms): 49 s on 8 vCPUs (AMD EPYC).", "HSE06-D3(BJ) single point in our DFT code, with a search for lower electronic states (126 atoms): 31 s on one H200.", "ωB97M-V single point in our DFT code, with a search for lower electronic states (126 atoms): 73 s on one H200.", "rev-vdW-DF2 single points on 4 structures in our DFT code, with a search for lower electronic states (131 atoms): 476 s on 16 vCPUs (AMD EPYC).", "RPBE single points on 4 structures in our DFT code, with a search for lower electronic states (131 atoms): 789 s on 16 vCPUs (Intel Xeon).", "HSE06-D3(BJ) single points on 4 structures in our DFT code, with a search for lower electronic states (131 atoms): 146 s on one H100.", "ωB97M-V single points on 4 structures in our DFT code, with a search for lower electronic states (131 atoms): 370 s on one H100.", "r²SCAN+rVV10 single points on 4 structures in our DFT code, with a search for lower electronic states (131 atoms): 1,349 s on 32 vCPUs (AMD EPYC).", "r²SCAN+rVV10 force constants by finite differences in our DFT code, 5 runs (126 to 131 atoms): 766 to 3,640 s each on 16 vCPUs (AMD EPYC, Intel Xeon).", "r²SCAN+rVV10 force constants by finite differences in our DFT code (5 atoms): 82 s on 8 vCPUs (AMD EPYC)."]}